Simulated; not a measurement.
{"material": "AlN with Er on 33.3% of the cation sites, stress-free", "wanted": "its permittivity, stiffness and piezoelectric constants", "series": ["AlN with 16 X on cation sites, in a cell of 48 formula units, stress-free: the element X changes", "AlN with n Er on cation sites, in a cell of 48 formula units, stress-free: the number n changes"], "method": "Plane-wave PAW DFT in our DFT code, at 0 K, in a neutral periodic cell of 48 formula units, Al32Er16N48, with a smooth cutoff centred at 570 eV (510 in HSE06). Structures were searched with the learned potential PET-MAD, and relaxed on the forces of r²SCAN+rVV10. The cations are in one fixed quasi-random arrangement. The cell's a and c are relaxed, and it keeps its hexagonal shape. The 4f shell of Er is held in the core. Values in r²SCAN, PBEsol, LDA and HSE06 are each relaxed again in that functional, on its own lattice. Gaps are between the last filled and the first empty level on four k-points that include Γ, after a search for lower electronic states. Optical permittivities and Born charges are by perturbation theory, on k-points that our DFT code refines. The ions' harmonic response, the stiffness and the Berry phases are by finite differences on the k-point (¼, ¼, ¼), and in HSE06 on those four points.", "definitions": "Permittivities are relative and at fixed strain, stiffnesses are at fixed field, and piezoelectric constants are the proper ones. All are those of one domain, with no part from moving walls, hopping defects or a change of phase. Axis 3 is c, from a cation to the anion that it bonds along c, and the tensors are averaged about it. d33f = e33/C33 and e31f = e31 − e33·C13/C33 are a clamped film's, kt² = e33²/(e33² + ε₀·ε33·C33), and the sound speed is the longitudinal one at open circuit. The effective polar frequency is that at which one vibration with all the Born charges' strength would give the ions' part of the permittivity. The shifts are means along axis 3, for a field or a strain along it, and linearity is tested only there. Coordinations are Hoppe's effective ones.", "known_errors": ["Mean errors of r²SCAN+rVV10 against measurements at room temperature, with marks that were set beforehand: undoped wurtzites' stiffness, 5% on 15 values (mark 10%); undoped wurtzites' piezoelectric constants, 17% on 6 values (mark 20%); undoped wurtzites' static permittivity, 8% on 5 values (mark 15%); AlScN's stiffness, 5% on 14 values (mark 10%) and 8% on 6 changes with doping (mark 50%); AlScN's piezoelectric constants e, 10% on 11 values (mark 20%) and 22% on 2 changes with doping (mark 50%); AlScN's piezoelectric constants d, 13% on 7 values (mark 30%); d33 in wurtzite alloys other than AlScN, 57% on 4 values (mark 30%), which misses; their gain in d33, 37% on 6 changes with doping (mark 50%); AlN alloys' coupling, 36% on 7 values (mark 30%) and 65% on 2 changes with doping (mark 50%), which misses; AlN alloys' sound speed, 6% on 5 values (mark 7%) and 20% on 3 changes with doping (mark 50%); AlN alloys' static permittivity, 19% on 8 values (mark 20%); wurtzites' optical permittivity, 12% on 11 values (mark 10%) and 37% on 5 changes with doping (mark 50%), which misses.", "For AlN and its alloys alone, the sizes were off by these amounts: static permittivity −35 to +15% (9 values); constants e −13 to +24% (14 values); constants d −22 to +28% (9 values); coupling −4 to +94% (7 values); stiffness −16 to +14% (19 values); optical permittivity −6 to −3% (3 values).", "Most alloys' measured values are films' or resonators', and laboratories differ by up to about half, so that error may not all be the method's. Strained films, GaN's piezoelectric constants and hosts other than AlN, GaN and ZnO weren't checked against measurements.", "Against denser k-meshes, in three alloys, the semilocal permittivities, stiffnesses and e33 moved by 0.2% at most, and the shears' e by under 2%.", "In 8 polar cells VASP, along our DFT code's patterns of shifts, differed on average by 12.6% in the ions' part of ε33, 1.2% in e33 and 0.3% in C33.", "In 12 nitride alloys, the standard deviation between two or three quasi-random arrangements was 0 to 8% in e33, 1 to 12% in d33f and 0 to 5% in ε33."], "phases": {"wurtzite": {"static_permittivity_33": {"r²SCAN+rVV10": 12.82, "r²SCAN": 12.87, "PBEsol": 13.58, "LDA": 13.28, "HSE06": 12.89}, "static_permittivity_11": {"r²SCAN+rVV10": 9.8, "r²SCAN": 9.83, "PBEsol": 10.33, "LDA": 10.14, "HSE06": 9.66}, "optical_permittivity_33": {"r²SCAN+rVV10": 5.25, "r²SCAN": 5.22, "PBEsol": 5.76, "LDA": 5.69, "HSE06": 5.03}, "optical_permittivity_11": {"r²SCAN+rVV10": 5.13, "r²SCAN": 5.1, "PBEsol": 5.6, "LDA": 5.56, "HSE06": 4.9}, "e33_C_per_m2": {"r²SCAN+rVV10": 2.09, "r²SCAN": 2.02, "PBEsol": 2.19, "LDA": 2.26, "HSE06": 2.08}, "e31_C_per_m2": {"r²SCAN+rVV10": -0.77, "r²SCAN": -0.74, "PBEsol": -0.77, "LDA": -0.8, "HSE06": -0.76}, "e15_C_per_m2": {"r²SCAN+rVV10": -0.37, "r²SCAN": -0.35, "PBEsol": -0.37, "LDA": -0.38, "HSE06": -0.36}, "d33_pm_per_V": {"r²SCAN+rVV10": 16.7, "r²SCAN": 15.8, "PBEsol": 20.0, "LDA": 20.2, "HSE06": 16.7}, "d31_pm_per_V": {"r²SCAN+rVV10": -7.1, "r²SCAN": -6.7, "PBEsol": -8.3, "LDA": -8.4, "HSE06": -7.1}, "d15_pm_per_V": {"r²SCAN+rVV10": -4.6, "r²SCAN": -4.3, "PBEsol": -4.8, "LDA": -4.8, "HSE06": -4.4}, "d33f_pm_per_V": {"r²SCAN+rVV10": 9.02, "r²SCAN": 8.72, "PBEsol": 10.34, "LDA": 10.24, "HSE06": 9.11}, "e31f_C_per_m2": {"r²SCAN+rVV10": -1.89, "r²SCAN": -1.8, "PBEsol": -2.03, "LDA": -2.13, "HSE06": -1.88}, "thickness_coupling_kt2_percent": {"r²SCAN+rVV10": 14.2, "r²SCAN": 13.4, "PBEsol": 15.8, "LDA": 16.5, "HSE06": 14.2}, "C33_GPa": {"r²SCAN+rVV10": 231, "r²SCAN": 231, "PBEsol": 211, "LDA": 221, "HSE06": 228}, "C11_GPa": {"r²SCAN+rVV10": 267, "r²SCAN": 266, "PBEsol": 254, "LDA": 266, "HSE06": 266}, "C12_GPa": {"r²SCAN+rVV10": 136, "r²SCAN": 132, "PBEsol": 132, "LDA": 141, "HSE06": 132}, "C13_GPa": {"r²SCAN+rVV10": 125, "r²SCAN": 122, "PBEsol": 122, "LDA": 130, "HSE06": 123}, "C44_GPa": {"r²SCAN+rVV10": 81, "r²SCAN": 81, "PBEsol": 76, "LDA": 79, "HSE06": 82}, "sound_speed_along_c_km_per_s": {"r²SCAN+rVV10": 6.77, "r²SCAN": 6.76, "PBEsol": 6.54, "LDA": 6.63, "HSE06": 6.74}, "gap_eV": {"r²SCAN+rVV10": 3.31, "r²SCAN": 3.33, "PBEsol": 2.78, "LDA": 2.85, "HSE06": 4.0}, "lattice_constants_A": {"r²SCAN+rVV10": [3.332, 5.153], "r²SCAN": [3.337, 5.168], "PBEsol": [3.338, 5.142], "LDA": [3.311, 5.096], "HSE06": [3.34, 5.157]}, "what_explains_them_in_r²SCAN+rVV10": {"c_over_a": 1.546, "mean_u": 0.3922, "least_and_most_buckling_of_a_column_A": [0.27, 0.73], "volume_per_cation_site_A3": 24.78, "density_g_per_cm3": 5.881, "by_element": {"Al": {"coordination": 3.9, "bond_A": 1.92, "bader_charge_e": 2.48, "born_charge_11_33_e": [2.63, 2.73], "shift_against_N_pm_per_MV_per_cm": 0.28, "shift_against_N_pm_per_percent_of_strain": 0.9}, "Er": {"coordination": 4.0, "bond_A": 2.207, "bader_charge_e": 1.89, "born_charge_11_33_e": [3.01, 3.25], "shift_against_N_pm_per_MV_per_cm": 0.46, "shift_against_N_pm_per_percent_of_strain": 2.24}, "N": {"coordination": 3.5, "bond_A": 1.965, "bader_charge_e": -2.29, "born_charge_11_33_e": [-2.75, -2.91]}}, "largest_shear_stress_that_the_held_shape_leaves_GPa": 1.1, "effective_polar_frequency_11_33_per_cm": [558, 462], "ions'_part_of_the_permittivity_33": {"linear": 7.57, "between fields of ±1 MV/cm": 7.55}, "with_the_ions_clamped": {"e33_C_per_m2": -0.51, "C33_GPa": 364}, "ions'_part_of_e33_C_per_m2": {"linear": 2.6, "between strains of ±0.5%": 2.6}}}}, "changes": {"from": "AlN, stress-free", "the wurtzite phase's static permittivity along c": {"r²SCAN+rVV10": 3.67, "r²SCAN": 3.7, "PBEsol": 3.79, "LDA": 3.75, "HSE06": 3.74, "methods_agree_on_the_sign": "yes"}, "the wurtzite phase's e33, in C/m²": {"r²SCAN+rVV10": 0.58, "r²SCAN": 0.56, "PBEsol": 0.6, "LDA": 0.62, "HSE06": 0.55, "methods_agree_on_the_sign": "yes"}, "the wurtzite phase's d33 with its plane clamped, in pm/V": {"r²SCAN+rVV10": 5.1, "r²SCAN": 4.91, "PBEsol": 5.86, "LDA": 5.81, "HSE06": 5.09, "methods_agree_on_the_sign": "yes"}, "the wurtzite phase's thickness coupling kt², in %": {"r²SCAN+rVV10": 7.4, "r²SCAN": 7.0, "PBEsol": 8.2, "LDA": 8.6, "HSE06": 7.1, "methods_agree_on_the_sign": "yes"}, "the wurtzite phase's C33, in GPa": {"r²SCAN+rVV10": -153, "r²SCAN": -153, "PBEsol": -143, "LDA": -150, "HSE06": -153, "methods_agree_on_the_sign": "yes"}}, "r²SCAN+rVV10_structure_of_the_wurtzite_phase": {"cell_A": [[9.997, 0.0, 0.0], [0.0, 11.543, 0.0], [0.0, 0.0, 10.306]], "fractional_positions": {"Al": "0.9991 0.0158 0.9977; 0.1666 0.2414 0.0001; 0.9964 0.1569 0.2486; 0.9919 0.0121 0.5043; 0.1451 0.2562 0.5023; 0.9921 0.1715 0.7511; 0.1594 0.4116 0.7520; 0.9895 0.6752 0.2650; 0.1528 0.9296 0.2616; 0.9859 0.4949 0.5152; 0.9903 0.6706 0.7432; 0.1556 0.9223 0.7518; 0.3314 0.1689 0.2663; 0.5101 0.4049 0.2627; 0.5161 0.2480 0.4925; 0.3395 0.4935 0.0102; 0.5039 0.7444 0.9958; 0.5182 0.9209 0.2630; 0.5202 0.7504 0.5083; 0.5110 0.9080 0.7425; 0.8311 0.2445 0.9924; 0.6749 0.1575 0.2642; 0.6801 0.9962 0.5038; 0.8329 0.2480 0.5079; 0.6766 0.1615 0.7406; 0.8290 0.4113 0.7466; 0.6548 0.4965 0.9952; 0.8415 0.9225 0.2632; 0.6810 0.5019 0.5098; 0.8284 0.7509 0.5103; 0.6749 0.6679 0.7474; 0.8423 0.9246 0.7422", "Er": "0.1553 0.4080 0.2355; 0.9910 0.4938 0.9755; 0.1495 0.7587 0.0069; 0.1542 0.7580 0.4914; 0.3373 0.9940 0.0081; 0.5062 0.2554 0.0114; 0.3423 0.0001 0.4829; 0.3269 0.1633 0.7325; 0.5084 0.4145 0.7377; 0.3422 0.6750 0.2374; 0.3311 0.4911 0.4843; 0.3343 0.6724 0.7527; 0.6721 0.9997 0.9961; 0.8299 0.4086 0.2512; 0.8246 0.7595 0.9894; 0.6722 0.6675 0.2493", "N": "0.9969 0.0020 0.1889; 0.1648 0.2203 0.1871; 0.9899 0.1698 0.4381; 0.1312 0.4116 0.4470; 0.0004 0.0117 0.6888; 0.1371 0.2594 0.6867; 0.9993 0.1762 0.9391; 0.1862 0.4030 0.9519; 0.9894 0.5285 0.1862; 0.1473 0.7661 0.2308; 0.9718 0.6526 0.4514; 0.1417 0.9406 0.4395; 0.9955 0.4987 0.7092; 0.1434 0.7622 0.7091; 0.9904 0.6686 0.9206; 0.1483 0.9367 0.9352; 0.3405 0.0009 0.2359; 0.5057 0.2394 0.2290; 0.3267 0.1966 0.4540; 0.5322 0.4096 0.4498; 0.3343 0.9720 0.7011; 0.5225 0.2331 0.6760; 0.3250 0.1713 0.9448; 0.4939 0.4312 0.9460; 0.3524 0.4811 0.2067; 0.5129 0.7796 0.1748; 0.3564 0.6812 0.4569; 0.5350 0.9045 0.4440; 0.3107 0.4901 0.6947; 0.5266 0.7524 0.6884; 0.3391 0.6579 0.9802; 0.5057 0.8921 0.9225; 0.6760 0.0010 0.2146; 0.8330 0.2258 0.1809; 0.6774 0.1602 0.4484; 0.8314 0.4106 0.4669; 0.6740 0.9981 0.6922; 0.8333 0.2483 0.6920; 0.6796 0.1726 0.9226; 0.8021 0.4019 0.9356; 0.6482 0.4858 0.1797; 0.8503 0.7690 0.2040; 0.6739 0.6632 0.4610; 0.8410 0.9168 0.4523; 0.6913 0.5124 0.6905; 0.8328 0.7576 0.6984; 0.6491 0.6526 0.9358; 0.8569 0.9360 0.9232"}}, "run_times": ["one phase's search with PET-MAD, and its r²SCAN+rVV10 relaxations in our DFT code (96 atoms): 216 s on 4 vCPUs (AMD EPYC).", "one phase's search with PET-MAD, and its r²SCAN+rVV10 relaxations in our DFT code (96 atoms): 168 s on 8 vCPUs (AMD EPYC).", "r²SCAN+rVV10 relaxations and responses to fields and strains, for 1 phase, in our DFT code (96 atoms): 1,062 s on 8 vCPUs (AMD EPYC).", "the phases relaxed again in r²SCAN, in our DFT code, with steps from PET-MAD (96 atoms): 52 s on 4 vCPUs (AMD EPYC).", "r²SCAN relaxations and responses to fields and strains, for 1 phase, in our DFT code (96 atoms): 744 s on 8 vCPUs (AMD EPYC).", "the phases relaxed again in PBEsol, in our DFT code, with steps from PET-MAD (96 atoms): 54 s on 4 vCPUs (AMD EPYC).", "PBEsol relaxations and responses to fields and strains, for 1 phase, in our DFT code (96 atoms): 482 s on 8 vCPUs (AMD EPYC).", "the phases relaxed again in LDA, in our DFT code, with steps from PET-MAD (96 atoms): 49 s on 4 vCPUs (AMD EPYC).", "LDA relaxations and responses to fields and strains, for 1 phase, in our DFT code (96 atoms): 373 s on 8 vCPUs (AMD EPYC).", "HSE06 relaxations and responses to fields and strains, for 1 phase, in our DFT code (96 atoms): 147 s on one H100."]}